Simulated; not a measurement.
{"subject": "Si₃Ge with Zn on 6.25% of the Ge sites (7.5×10²⁰ cm⁻³)", "series": ["Dopants on 6.25% of the Ge sites of Si₃Ge (7.5×10²⁰ cm⁻³)", "Zn on Ge in Si₃Ge"], "host": {"name": "Si₃Ge", "space_group": "P-4m2", "conventional_vectors_ang": {"a": [0.0, -3.886, 0.0], "b": [3.886, 0.0, 0.0], "c": [0.0, 0.0, 5.493]}, "about": "Its lattice was relaxed beforehand in our DFT code, with r²SCAN. It's an ordered model of an alloy whose real crystals are usually disordered.", "conduction_edge_at": "M", "valence_edge_at": "Γ"}, "cell": {"about": "One neutral dopant in a periodic cell with the undoped lattice, so the dopants form an ordered array, all of them substitutional, with no pairs, clusters or compensating defects. It doesn't show whether so much can be dissolved, or how much of it would be active in a real sample. In particular, one neutral dopant can't form a negative DX centre by taking another's electron.", "formula": "Ge15Si48Zn", "nearest_dopants_apart_ang": 11.0, "vectors_ang": [[0.0, 0.0, -10.985], [7.771, 7.771, 5.493], [7.771, -7.771, -5.493]]}, "structure": {"method": "r²SCAN in VASP 6.6.1 (our patched build), on a k-mesh of 3×3×3, through Γ, with our own optimiser. PBEsol first relaxed 6 starts with no symmetry in a cell of 64 atoms: the dopant on its site, with its neighbours moved out or in, with a bond broken in either of two ways, and shaken. r²SCAN then relaxed the lowest few there, each with the symmetry that it nearly had, and the best once more with no symmetry and a bond stretched. A form with less symmetry is taken only if it's lower by about 0.03 eV. In r²SCAN, a dopant whose valence differs from the replaced atom's began with a moment, and unless one is given lost it, or was lower without it. A hybrid's own relaxation, which wasn't run, might trap a carrier that this leaves free.", "site": "Ge site, beside 4 Si", "point_group": "-42m", "keeps_the_site's_symmetry": true, "dopant's_move_ang": 0.0, "bonds_ang": ["Si 2.373", "Si 2.373", "Si 2.373", "Si 2.373"], "the_replaced_atom's_bonds_ang": ["Si 2.396", "Si 2.396", "Si 2.396", "Si 2.396"], "atoms_near_the_dopant_ang": ["Zn 0.000 0.000 0.000", "Si 0.000 1.904 1.417", "Si 1.904 0.000 -1.417", "Si -1.904 0.000 -1.417", "Si 0.000 -1.904 1.417", "Ge 3.855 0.000 -0.011", "Ge -3.854 0.000 -0.011", "Ge 0.000 3.855 0.011", "Ge 0.000 -3.855 0.011", "Si 1.930 1.950 2.756", "Si -1.930 1.950 2.756", "Si -1.950 -1.930 -2.756", "Si 1.950 -1.930 -2.756", "Si 1.950 1.930 -2.756", "Si -1.950 1.930 -2.756", "Si -1.930 -1.950 2.756", "Si 1.930 -1.950 2.756"]}, "lattice_strain": {"method": "r²SCAN in VASP 6.6.1 (our patched build): the doped cell's stress, less the undoped cell's and corrected for the plane waves' cutoff and the forces left on its atoms, over the host's stiffness. This is the strain that would free the cell, to first order, averaged over the dopant's orientations. It includes the free carriers' own effect. The bands below are at the undoped lattice, and the gap's further change is the undoped host's under this strain, in r²SCAN.", "known_error": "Against measured lattices, for 17 dopants in Si, Ge, diamond, GaAs, GaSb and two oxides, the median error in the strain over the dopants' density was 0.25 Å³, or 9%, with every sign right, which passed our check. In those oxides, Nb's in SrTiO₃ was 1% too large, and Sn's in In₂O₃ 37% too small. It has no layered host.", "mean_linear_strain_percent": -0.02, "by_axis_percent": {"across c": -0.168, "along c": 0.278}, "linear_strain_over_the_dopants'_density_ang3": -0.26, "gap's_further_change_eV": -0.026}, "bands": {"method": "Each method is a self-consistent run in VASP 6.6.1 (our patched build) on the structure above, with a Gaussian smearing of 0.08 eV and no spin–orbit coupling. Our own script unfolds its orbitals by projecting them on the host's Bloch states. A doped cell's band edge is where most of the weight of the host's edge state has gone, so the dopant's own states may lie in the gap beyond it. Where the dopant splits degenerate states, an edge or valley is the mean of those that fold onto one k-point of the cell. Changes are from the same cell with no dopant, and an edge's own shift is against the mean potential at the cores of the host's atoms beyond the dopant's neighbours. A share on an atom is that of the weight within all the atoms' spheres. Carriers count as free where over half of their orbital (or 35%, if that gives a whole number of them) lies on the host's few states nearest the edge, or nearly all on its nearest dozen, and the edge itself holds some. Two filled orbitals that share one such state evenly count as one. The plane waves reach 430 eV, with the PAW files Ge_GW, Si_GW and Zn_GW. The undoped host's Fermi surface for that many carriers comes from fine k-meshes of its primitive cell, in the same method, at 0 K, and gives the rigid bands' values. The unfolded band's shift and slope at 4 pairs of k-points then give the values with the dopant, and those with the same carriers in a uniform background in its place. Those points lie away from the array's Bragg planes, on HSE06's surface for the nearest of 0.5, 1, 2 or 3 carriers in the cell. An ordered array also slows an orbital just by mixing in the host's states that it folds nearby, as a random alloy wouldn't. So the slope is divided by that which the same mixture of up to 14 of the nearest would have in the rigid bands. The Fermi level and the edges keep the array's repulsion between those states, except among nearly level ones, whose mean is taken. The optical mass is ne²/ε₀ωp², with ωp unscreened, so a measured plasma edge lies lower by about √ε∞. It has no enhancement by phonons. None of these functionals has the carriers' dynamical screening, which narrows a real doped crystal's gap, and only the hybrid has part of their exchange.", "known_error": "The masses missed our check against measured plasma energies: for 10 pairs of host and dopant, HSE06's median error was 32%, and the meta-GGAs' 19 to 34%. In HSE06, Mo in In₂O₃ got no mass, and counts as a miss. P in Ge was within 1%, Sn in In₂O₃ about 10% too light, C in GaAs 45% too heavy, and Nb in SrTiO₃ 65% too light. Two labs' masses for Al in ZnO themselves differ by a factor of 1.8. The rise of the absorption edge, or of the Fermi level over the valence edge, missed our check: for 10 donors in oxides and GaN, HSE06's was always above the measured one, by a median of 0.24 eV, or 82%, and the meta-GGAs' by 0.23 to 0.29 eV. It had the right order in 39 of the 41 pairs of one lab's samples that differ by over 0.05 eV. The gap's narrowing by carriers missed our check: for Si in β-Ga₂O₃ and Zn in GaAs, HSE06 gave only about 12% of that inferred from measurements, and the meta-GGAs about 5%. In our tests on F in ZnO and Al in Si, a cutoff of 620 eV with finer grids moved the meta-GGAs' change of gap, Fermi level and mass by at most 1%. For Al in 54 atoms of Si, a finer k-mesh moved HSE06's by 3%, 1% and under 1%. The array's shape matters. For 147 dopants in two shapes of cell, scaled to one concentration, r²SCAN's change of gap differed by a median of 0.012 eV (28% of it), and for one in ten by over 0.04 eV, or more than its own size. Between two shapes of cell, for 120 donors and acceptors in r²SCAN, the dopant's effect on the Fermi level differed by a median of 0.006 eV (2% of its depth), and for one in ten by over 0.04 eV (9%). Its effect on the mass differed by under 4% of the mass for nine in ten.", "HSE06, a screened hybrid": {"k_mesh": "2×2×2, shifted off Γ", "spin": "It was run without spin.", "outcome": "Each dopant gives 2 free holes to the host's valence band, or 1.5×10²¹ cm⁻³.", "undoped_gap_eV": 0.907, "gap_change_eV": -0.227, "conduction_edge": {"shift_eV": 0.1, "weight_kept_percent": 96, "on_the_dopant_percent": 1.7}, "valence_edge": {"shift_eV": 0.327, "weight_kept_percent": 83, "on_the_dopant_percent": 6.8, "split_between": [{"shift_eV": -0.687, "weight_percent": 15}, {"shift_eV": 0.327, "weight_percent": 83}]}, "next_valleys": [{"band": "conduction", "at": "0.33 of the way from Γ to Z", "from_the_edge_when_undoped_eV": 0.179, "change_eV": -0.02}], "free_holes": {"undoped_in_a_uniform_background": {"gap_change_eV": -0.019, "optical_mass_in_electron_masses": 0.368, "unscreened_plasma_energy_eV": 2.38}, "undoped_with_rigid_bands": {"optical_mass_in_electron_masses": 0.372, "optical_mass_by_axis": {"across c": 0.372, "along c": 0.372}, "unscreened_plasma_energy_eV": 2.37, "states_at_the_fermi_level_per_eV_cm3": 5.9e+21}}, "band_at_the_fermi_surface": {"slope_over_the_undoped_band's": 0.95, "at_each_pair_of_k_points": [0.92, 0.91, 1.0], "with_only_the_seven_nearest_put_down_to_the_array": 0.84, "with_the_array's_own_slowing": 0.79, "weight_kept_percent": 70, "on_the_dopant_percent": 8.7, "mostly_in_its_shell": "p", "on_the_replaced_atom_when_undoped_percent": 2.1}, "notes": ["At some of the sampled k-points the unfolded band isn't well defined, and the values rest on the others.", "It's given no Fermi level with the dopant, for the reason in another method's note."]}, "r²SCAN, a meta-GGA": {"k_mesh": "6×6×6, shifted off Γ", "spin": "It was run without spin.", "outcome": "Each dopant gives 2 free holes to the host's valence band, or 1.5×10²¹ cm⁻³.", "undoped_gap_eV": 0.553, "gap_change_eV": -0.151, "conduction_edge": {"shift_eV": 0.102, "weight_kept_percent": 96, "on_the_dopant_percent": 1.7}, "valence_edge": {"shift_eV": 0.253, "weight_kept_percent": 85, "on_the_dopant_percent": 6.8, "split_between": [{"shift_eV": -0.71, "weight_percent": 13}, {"shift_eV": 0.253, "weight_percent": 85}]}, "next_valleys": [{"band": "conduction", "at": "0.33 of the way from Γ to Z", "from_the_edge_when_undoped_eV": 0.189, "change_eV": -0.02}], "free_holes": {"undoped_in_a_uniform_background": {"gap_change_eV": 0.031, "optical_mass_in_electron_masses": 0.373, "unscreened_plasma_energy_eV": 2.36}, "undoped_with_rigid_bands": {"optical_mass_in_electron_masses": 0.37, "optical_mass_by_axis": {"across c": 0.37, "along c": 0.372}, "unscreened_plasma_energy_eV": 2.37, "states_at_the_fermi_level_per_eV_cm3": 5.9e+21}, "rigid_bands'_change_with_spin_orbit_coupling": {"fermi_level's_depth_eV": 0.037, "optical_mass_percent": 2}}, "band_at_the_fermi_surface": {"slope_over_the_undoped_band's": 0.93, "at_each_pair_of_k_points": [0.92, 0.91, 0.96], "with_only_the_seven_nearest_put_down_to_the_array": 0.84, "with_the_array's_own_slowing": 0.79, "weight_kept_percent": 72, "on_the_dopant_percent": 9.0, "mostly_in_its_shell": "p", "on_the_replaced_atom_when_undoped_percent": 2.1}, "notes": ["At some of the sampled k-points the unfolded band isn't well defined, and the values rest on the others.", "The dopant's effect on the Fermi level's depth is uncertain. Against the uniform background it's -0.01 eV by the sampled k-points, but -0.09 eV by the two cells' own k-meshes, of a depth of 0.41 eV."]}, "TASK, a meta-GGA made for band gaps": {"k_mesh": "6×6×6, shifted off Γ", "spin": "It was run without spin.", "outcome": "Each dopant gives 2 free holes to the host's valence band, or 1.5×10²¹ cm⁻³.", "undoped_gap_eV": 0.756, "gap_change_eV": -0.17, "conduction_edge": {"shift_eV": 0.11, "weight_kept_percent": 96, "on_the_dopant_percent": 1.7}, "valence_edge": {"shift_eV": 0.28, "weight_kept_percent": 86, "on_the_dopant_percent": 7.0, "split_between": [{"shift_eV": -0.798, "weight_percent": 13}, {"shift_eV": 0.28, "weight_percent": 86}]}, "next_valleys": [{"band": "conduction", "at": "0.33 of the way from Γ to Z", "from_the_edge_when_undoped_eV": 0.254, "change_eV": -0.023}], "free_holes": {"undoped_in_a_uniform_background": {"gap_change_eV": 0.034, "optical_mass_in_electron_masses": 0.343, "unscreened_plasma_energy_eV": 2.46}, "undoped_with_rigid_bands": {"optical_mass_in_electron_masses": 0.341, "optical_mass_by_axis": {"across c": 0.34, "along c": 0.342}, "unscreened_plasma_energy_eV": 2.47, "states_at_the_fermi_level_per_eV_cm3": 5.3e+21}}, "band_at_the_fermi_surface": {"slope_over_the_undoped_band's": 0.93, "at_each_pair_of_k_points": [0.92, 0.91, 0.94], "with_only_the_seven_nearest_put_down_to_the_array": 0.82, "with_the_array's_own_slowing": 0.79, "weight_kept_percent": 71, "on_the_dopant_percent": 9.6, "mostly_in_its_shell": "p", "on_the_replaced_atom_when_undoped_percent": 2.2}, "notes": ["At some of the sampled k-points the unfolded band isn't well defined, and the values rest on the others.", "The dopant's effect on the Fermi level's depth is uncertain. Against the uniform background it's -0.02 eV by the sampled k-points, but -0.10 eV by the two cells' own k-meshes, of a depth of 0.46 eV."]}, "LAK, a meta-GGA made for gaps and bonding": {"k_mesh": "6×6×6, shifted off Γ", "spin": "It was run without spin.", "outcome": "Each dopant gives 2 free holes to the host's valence band, or 1.5×10²¹ cm⁻³.", "undoped_gap_eV": 0.929, "gap_change_eV": -0.175, "conduction_edge": {"shift_eV": 0.102, "weight_kept_percent": 96, "on_the_dopant_percent": 1.6}, "valence_edge": {"shift_eV": 0.277, "weight_kept_percent": 83, "on_the_dopant_percent": 8.0, "split_between": [{"shift_eV": -0.656, "weight_percent": 16}, {"shift_eV": 0.277, "weight_percent": 83}]}, "next_valleys": [{"band": "conduction", "at": "0.33 of the way from Γ to Z", "from_the_edge_when_undoped_eV": 0.156, "change_eV": -0.02}], "free_holes": {"undoped_in_a_uniform_background": {"gap_change_eV": 0.03, "optical_mass_in_electron_masses": 0.388, "unscreened_plasma_energy_eV": 2.31}, "undoped_with_rigid_bands": {"optical_mass_in_electron_masses": 0.386, "optical_mass_by_axis": {"across c": 0.385, "along c": 0.388}, "unscreened_plasma_energy_eV": 2.32, "states_at_the_fermi_level_per_eV_cm3": 6e+21}}, "band_at_the_fermi_surface": {"slope_over_the_undoped_band's": 0.91, "at_each_pair_of_k_points": [0.9, 0.89, 0.94], "with_only_the_seven_nearest_put_down_to_the_array": 0.8, "with_the_array's_own_slowing": 0.75, "weight_kept_percent": 67, "on_the_dopant_percent": 10.0, "mostly_in_its_shell": "p", "on_the_replaced_atom_when_undoped_percent": 2.1}, "notes": ["At some of the sampled k-points the unfolded band isn't well defined, and the values rest on the others.", "It's given no Fermi level with the dopant, since the sampled k-points put it 0.41 eV into the band, but the cell's own k-mesh 0.31 eV.", "The mass with the dopant is rough, and may change much with the cell, since the band keeps only 67% of its weight at the sampled k-points."]}}, "repeat_in_a_second_code": {"method": "This case was drawn to be run in PBEsol in both VASP and Quantum ESPRESSO 7.5 (PseudoDojo's norm-conserving potentials, at 90 Ry), on the same structure and k-points. That tests the programs and potentials, and not the functional or our unfolding, since both take VASP's weights. Nor are these strains predictions, as the atoms aren't at rest in PBEsol.", "gap_change_eV": {"VASP": -0.123, "Quantum ESPRESSO": -0.123, "difference_percent": 0}, "valence_band's_slope_over_the_undoped_one's": {"VASP": 0.946, "Quantum ESPRESSO": 0.945, "difference_percent": 0}, "linear_strain_over_the_dopants'_density_ang3": {"VASP": -0.43, "Quantum ESPRESSO": -0.27, "difference_percent": 37}}, "run_times": ["PBEsol bands of the doped cell in Quantum ESPRESSO (64 atoms): 1,427 s on 32 vCPUs (AMD EPYC).", "PBEsol bands of the undoped cell in Quantum ESPRESSO (64 atoms): 1,489 s on 32 vCPUs (AMD EPYC)."]}